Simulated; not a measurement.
{"formula": "PdTi2Se4", "space_group": "C2/m", "property": "relaxed structure and formation energy", "method": {"name": "r²SCAN", "program": "dft", "known_error": "On compounds other than oxides and halides in our tests, it missed measured formation enthalpies by 0.06 eV per atom and volumes by 1.6% on average. Its competing phases and elements may have used any of our builds. Put on one zero, their energies agreed within 0.13 meV per atom in nine of ten, but about one magnetic run in fifty ended in another state."}, "notes": ["A learned potential took the relaxation's first steps, and DFT finished it. No distortion of lower symmetry was looked for, except any that an order of spins or orbitals brings, so the crystal may be unstable against one.", "The hull is built from a list of measured and predicted phases of these elements, in the same method. Most of those were relaxed by a learned potential and then loosely by DFT, which in a few left the potential's cell as it was.", "In our tests the cohesive energies of 22 transition metals missed by 0.4 eV per atom on average, and a compound carries its elements' errors in proportion.", "The states at the Fermi level are averaged over about 0.1 eV.", "A label such as Se1 counts that element's sites, in the structure's order.", "Our list of phases has no other structure of this formula, so none was compared."], "structure": {"cell": {"a": 13.865, "b": 3.617, "c": 6.252, "beta": 116.5}, "sites": [["Pd", "2a", 0, 0, 0], ["Ti", "4i", 0.2502, 0, 0.2604], ["Se", "4i", 0.1261, 0, 0.4643], ["Se", "4i", 0.3691, 0, 0.039]], "relaxed_in": "r²SCAN", "before_relaxation": {"source": "a calculated one from the Alexandria database", "space_group": "C2/m", "cell": {"a": 13.954, "b": 3.617, "c": 6.245, "beta": 116.25}, "sites": [["Pd", "2a", 0, 0, 0], ["Ti", "4i", 0.2486, 0, 0.2612], ["Se", "4i", 0.1253, 0, 0.4662], ["Se", "4i", 0.3696, 0, 0.0409]]}}, "values": {"formation_energy_eV_per_atom": -1.097, "energy_above_hull_meV_per_atom": 28, "cohesive_energy_eV_per_atom": 4.47, "band_gap_eV": 0.0, "states_at_fermi_level_per_eV_per_atom": 0.29, "unenhanced_sommerfeld_coefficient_mJ_per_K2_per_mol_of_atoms": 0.69, "density_g_per_cm3": 6.13, "volume_Å3_per_atom": 20.04, "magnetic_order": "none", "dimensions_of_bonding": 3, "is_polar": false, "nearest_neighbours_Å": {"Ti–Se": 2.56, "Pd–Se": 2.64}, "neighbours": {"Pd": "6 Se (2 at 2.64 and 4 at 2.65 Å) and 2 Ti at 3.11 Å [PdSe₆ octahedron, angles 86 to 94°]", "Ti": "6 Se (3 at 2.56, 1 at 2.58 and 2 at 2.60 Å) and 1 Pd at 3.11 Å [TiSe₆ octahedron]", "Se1": "3 Ti at 2.56 Å and 1 Pd at 2.64 Å", "Se2": "3 Ti (1 at 2.58 and 2 at 2.60 Å) and 2 Pd at 2.65 Å"}, "shortest_distances_of_other_pairs_Å": {"Ti–Ti": 3.5, "Pd–Pd": 3.62}, "lowest_mixture_of_other_formulas": [{"formula": "TiSe2", "space_group": "P-3m1", "share_of_atoms": 0.798, "formation_energy_eV_per_atom": -1.297, "structure_is_from": "the Materials Project"}, {"formula": "TiPd5", "space_group": "Cmmm", "share_of_atoms": 0.118, "formation_energy_eV_per_atom": -0.491, "structure_is_by_analogy": true}, {"formula": "Pd17Se15", "space_group": "Pm-3m", "share_of_atoms": 0.084, "formation_energy_eV_per_atom": -0.375, "structure_is_from": "the Materials Project"}], "energy_above_that_mixture_meV_per_atom": 28}, "notes_on_the_results": {"notes": ["Through its 6 Se, Pd shares faces with 2 Ti, edges with 2 Pd, and corners with 12 Ti. Through its 6 Se, Ti shares a face with 1 Pd, edges with 6 Ti, and corners with 6 Pd.", "The formation energy is relative to fcc Pd (ferromagnetic in r²SCAN, unlike the real metal; the moments lower that metal by about 10 meV per Pd atom), ω-Ti (lower in r²SCAN than its usual form) and trigonal Se.", "The relaxed crystal is itself among the listed phases, one from Alexandria.", "No lower state came from starting with parallel or opposed spins.", "It has no gap, as the valence and conduction bands overlap, by at least 0.63 eV."]}, "run_times": {"relaxation_and_ground_state": ["The learned potential PET-MAD, first guess at the structure, which DFT may not use (7 atoms): 17 s on 4 vCPUs (AMD EPYC).", "r²SCAN single point, 9 runs (7 atoms): from 9 s (64 k-points, spin-polarised) to 39 s (240 k-points, spin-polarised, light settings) on 4 vCPUs (AMD EPYC), summing to 3.2 min.", "r²SCAN single point, 5 runs: from 9 s (7 atoms, 648 k-points) to 17 s (14 atoms, 144 k-points, spin-polarised, light settings) on 16 vCPUs (AMD EPYC), summing to 67 s.", "r²SCAN relaxation (7 atoms, 288 k-points, 6 steps): 10 s on 16 vCPUs (AMD EPYC).", "r²SCAN single point with band energies, 2 runs (7 atoms, 384 k-points): 15 s (bands at 414 k-points) and 27 s (bands at 1,449 k-points) on 16 vCPUs (AMD EPYC).", "r²SCAN single point with band energies, 2 runs (7 atoms, 384 k-points): 30 s (bands at 33 k-points) and 31 s (bands at 15 k-points) on 4 vCPUs (AMD EPYC).", "Together these used 50 vCPU-minutes."]}}